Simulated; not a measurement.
{"formula": "Cs2AcNpSe4", "space_group": "P2/m", "property": "band gap", "method": {"name": "HSE06, without phonons or spin–orbit coupling", "program": "dft", "known_error": "We have no test on such magnets, and in our tests on four magnetic dioxides of actinides HSE06 missed the measured gap by 0.3 eV on average."}, "notes": ["The least direct gap is taken within one spin.", "Spin–orbit coupling, which is left out, splits a partly filled f shell, and may change this gap markedly.", "Coordinates of k are in the reciprocal axes of the conventional cell.", "The remaining notes are on the crystal's structure and ground state.", "A partly filled 5f shell has several states in r²SCAN, and a calculation can end in one that is up to 0.1 eV per atom above the lowest, with another gap and another ranking of the magnetic orders.", "The ground state's moments on neptunium are the spins alone, without the orbital moments that spin–orbit coupling brings. The real moments on neptunium, and their order, may be quite different, or they may vanish.", "r²SCAN puts the filled 5f levels of neptunium too high and the empty ones too low, so the real gap may be much wider than r²SCAN's.", "r²SCAN+rVV10 can choose the wrong magnetic order, or give one to a crystal that really has none."], "caution": "The crystal's structure or ground state is in some doubt; see the notes after the results.", "values": {"band_gap_eV": 1.86, "gap_type": "indirect, but nearly direct", "valence_top_at": "Γ", "conduction_bottom_at": "zone-boundary point k = (0.5, 0.5, −0.5)", "least_direct_gap_eV": 1.88, "least_direct_gap_at": "Γ", "band_gap_with_spin_orbit_eV": null}, "structure": {"cell": {"a": 7.757, "b": 4.476, "c": 8.715, "beta": 107.19}, "sites": [["Cs", "1a", 0, 0, 0], ["Cs", "1e", 0.5, 0.5, 0], ["Ac", "1f", 0, 0.5, 0.5], ["Np", "1g", 0.5, 0, 0.5], ["Se", "2m", 0.2439, 0, 0.6969], ["Se", "2n", 0.2808, 0.5, 0.309]], "relaxed_in": "r²SCAN+rVV10", "starting_structure": "a calculated one from the Alexandria database"}, "ground_state": {"method": "r²SCAN+rVV10", "program": "dft", "energy_above_hull_meV_per_atom": 10, "band_gap_eV": 0.87, "band_gap_with_spin_orbit_eV": 0.73, "magnetic_order": "ferromagnetic", "kind_of_order_is_decided_in_this_method": false}, "notes_on_the_results": {"notes": ["Both edges belong to the majority spin.", "HSE06 with spin–orbit coupling isn't set up here for magnets. The change that the coupling makes in r²SCAN+rVV10 would leave a gap of 1.72 eV, but what it does to this partly filled shell there needn't hold in HSE06.", "The remaining notes are on the crystal's structure and ground state.", "The magnetic order is undecided, since the lowest states are too close to rank with confidence.", "The gap depends on the order: in r²SCAN+rVV10 and on the same k-points, another state, with opposed spins and no net moment, has a gap that is 0.11 eV wider."]}, "run_times": {"this_property": ["HSE06 single point with band energies, 2 runs (8 atoms, 45 k-points, bands at 5 k-points, spin-polarised): 7.6 to 20 min each on 32 vCPUs (Intel Xeon).", "PBEsol+U single point, 2 runs (8 atoms, 12 k-points, spin-polarised): 26 s to 3.1 min each on 4 vCPUs (Intel Xeon).", "PBEsol+U search for the lowest filling of the orbitals (8 atoms, 12 k-points, spin-polarised, light settings): 2.8 min on 4 vCPUs (Intel Xeon).", "Together these used 15 vCPU-hours."]}}